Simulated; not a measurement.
{"formula": "BaTe", "space_group": "Pm-3m", "property": "spin–orbit splittings at the band edges", "method": {"name": "r²SCAN with spin–orbit coupling", "program": "dft", "known_error": "In our tests on 11 semiconductors with no atom heavier than tellurium, r²SCAN's split-off energies were typically 5% under the measured ones (in Carrier and Wei, arXiv:cond-mat/0403409), while its gaps are usually too narrow, and its spin splittings have had only one test against measurement (Sakano et al., arXiv:1205.3005)."}, "notes": ["The bands, and so the gap, were made self-consistent with spin–orbit coupling, with no atom moved.", "The crystal has an inversion, which with time reversal keeps every level twofold, so no band's spins are split.", "The remaining notes are on the crystal's structure and ground state.", "A real form can lie above another if it is made at high pressure or temperature. DFT can also misrank two forms, as r²SCAN puts rutile above anatase, and hcp Co above bcc.", "Without spin–orbit coupling, a narrow gap in r²SCAN+rVV10 of a compound of Sb, Te, Hg or Tl can be too wide as well as too narrow."], "structure": {"cell": {"a": 4.211}, "sites": [["Ba", "1a", 0, 0, 0], ["Te", "1b", 0.5, 0.5, 0.5]], "relaxed_in": "r²SCAN+rVV10", "starting_structure": "a calculated one from the Materials Project"}, "values": {"r²SCAN_gap_without_the_coupling_eV": 1.15, "r²SCAN_gap_with_the_coupling_eV": 1.12, "valence_top_at": "M", "conduction_bottom_at": "Γ", "valence_spin_splitting_meV": 0, "valence_spin_splitting_coefficient_α_eV_Å": 0, "conduction_spin_splitting_meV": 0, "conduction_spin_splitting_coefficient_α_eV_Å": 0}, "ground_state": {"method": "r²SCAN+rVV10", "program": "dft", "energy_above_hull_meV_per_atom": 140, "magnetic_order": "none"}, "notes_on_the_results": {"notes": ["Without the coupling, neither edge is a threefold level that lies clear of the other bands, so no split-off energy is given.", "The remaining notes are on the crystal's structure and ground state.", "The crystal lies 140 meV per atom above another structure of this formula, a measured one (COD 9008602) in space group Fm-3m."]}, "run_times": {"this_property": ["r²SCAN single point, 2 runs (2 atoms): 5 s (128 k-points) and 6 s (500 k-points) on 4 vCPUs (AMD EPYC).", "r²SCAN single point with band energies, 2 runs (2 atoms, 128 k-points): 5 s (bands at 12 k-points) and 6 s (bands at 48 k-points) on 4 vCPUs (AMD EPYC).", "r²SCAN+SOC single point with band energies (2 atoms, 128 k-points, with a search for the band edges over many further k-points): 9 s on 4 vCPUs (AMD EPYC).", "Together these used 2.1 vCPU-minutes."]}}